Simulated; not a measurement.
{"formula": "Mg14CoCrO16", "space_group": "Pmmm", "property": "Bader charges", "method": {"name": "r²SCAN+U (U = 2.3 eV on Co and 1 eV on Cr), with Bader's analysis of the density", "program": "our DFT code", "known_error": "In our tests on over 100 crystals, our DFT code's and VASP's mean charges of an element differed by 0.01 e in the median, and by about 0.3 e at most, in perchlorates, where our DFT code's match a calculation with all the electrons."}, "notes": ["Sites are numbered by element in the order of the structure's list, and are given only where an element's atoms differ by 0.05 e or more.", "A Bader charge is not an oxidation state: in a salt it's usually smaller, and in an alloy it also counts how the atoms share the space.", "Our own script averages the atoms' charges, and gives any maximum of the density on a bond between two like atoms of a non-metal or metalloid to those atoms.", "Electrons between the atoms, as in an electride, count as an atom's unless the density has a maximum there.", "The remaining notes are on the crystal's structure and ground state.", "r²SCAN+U can choose the wrong magnetic order, or give one to a crystal that really has none."], "caution": "The crystal's structure or ground state is in some doubt; see the notes after the results.", "structure": {"cell": {"a": 4.214, "b": 8.411, "c": 8.441}, "sites": [["Mg", "1a", 0, 0, 0], ["Mg", "1c", 0, 0, 0.5], ["Mg", "2o", 0.5, 0.2518, 0], ["Mg", "2p", 0.5, 0.2496, 0.5], ["Mg", "2s", 0.5, 0, 0.2488], ["Mg", "2t", 0.5, 0.5, 0.2447], ["Mg", "4u", 0, 0.2509, 0.2459], ["Co", "1e", 0, 0.5, 0], ["Cr", "1g", 0, 0.5, 0.5], ["O", "1b", 0.5, 0, 0], ["O", "1d", 0.5, 0, 0.5], ["O", "1f", 0.5, 0.5, 0], ["O", "1h", 0.5, 0.5, 0.5], ["O", "2m", 0, 0.2411, 0], ["O", "2n", 0, 0.2539, 0.5], ["O", "2q", 0, 0, 0.2533], ["O", "2r", 0, 0.5, 0.2638], ["O", "4v", 0.5, 0.2509, 0.2506]], "relaxed_in": "r²SCAN+U (U = 2.3 eV on Co and 1 eV on Cr)", "starting_structure": "a calculated one from the Materials Project"}, "values": {"mean_charges_e": {"Mg": 1.74, "Co": 0.93, "Cr": 1.67, "O": -1.69}, "charges_of_unlike_sites_e": {"O1": -1.74, "O2": -1.74, "O3": -1.63, "O4": -1.58, "O5": -1.69, "O6": -1.65, "O7": -1.74, "O8": -1.6, "O9": -1.74}, "mean_basin_volumes_Å3": {"Mg": 4.5, "Co": 10.0, "Cr": 8.1, "O": 13.7}}, "ground_state": {"method": "r²SCAN+U", "program": "our DFT code", "energy_above_hull_meV_per_atom": 53, "magnetic_order": "ferromagnetic", "kind_of_order_is_decided_in_this_method": false}, "notes_on_the_results": {"notes": ["The remaining notes are on the crystal's structure and ground state.", "The lowest calculated mixture of competing phases rests on the fitted energy of Co, with which that metal's compounds are usually off by 0.1 eV for each of its atoms, and seldom by over 0.3. Alloys and other metal-rich compounds of Co are left out in r²SCAN+U, and one of them might lower the mixture.", "The magnetic order is undecided, since the lowest states are too close to rank with confidence.", "The crystal comes out as a metal with its U, which suits insulators: a U favours moments, and an order of charges or orbitals that would open a gap can be missed."]}, "run_times": {"this_property": ["Our DFT code, r²SCAN+U single point with Bader charges (32 atoms, 720 k-points, spin-polarised): 2.6 min on 16 vCPUs (AMD EPYC)."]}}